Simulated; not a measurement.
{"formula": "Mg2TeSe", "space_group": "P3m1", "property": "electronic permittivity and Born charges", "method": {"name": "HSE06 perturbation theory, with the ions held, on the structure from r²SCAN+rVV10", "program": "dft", "known_error": "In our tests of HSE06 on 19 crystals without moments, the electronic permittivity was typically 2% from the measured one, and at worst 35% too low."}, "notes": ["The indices and the reflectance, at normal incidence, hold well below the gap and above the vibrations, and the polarisability is by Clausius and Mossotti's relation. A single permittivity is a mean over directions, and the single index and the reflectance follow from the mean electronic permittivity. The principal indices are listed lowest first, and the birefringence is their spread.", "Tensors have x along a and y in the plane of a and b, and a Born tensor is that of the atom at its site's listed position, with a row for each direction of the field. An element's sites are numbered in the structure's order.", "The structure's stability wasn't tested in HSE06.", "The values leave out spin–orbit coupling.", "The remaining notes are on the crystal's structure and ground state.", "The gap in r²SCAN+rVV10 is typically 20 to 30% too narrow, by our tests.", "With spin–orbit coupling a gap in r²SCAN+rVV10 is usually too narrow, so it needn't be nearer the real one than the gap without."], "caution": "The crystal's structure or ground state is in some doubt; see the notes after the results.", "structure": {"cell": {"a": 4.38, "c": 7.116}, "sites": [["Mg", "1a", 0, 0, 0], ["Mg", "1b", "1/3", "2/3", 0.4598], ["Te", "1a", 0, 0, 0.6073], ["Se", "1b", "1/3", "2/3", 0.0989]], "relaxed_in": "r²SCAN+rVV10", "starting_structure": "a calculated one from the Alexandria database"}, "values": {"electronic_permittivity": 4.68, "refractive_index": 2.16, "principal_refractive_indices": [2.156, 2.156, 2.179], "birefringence": 0.023, "reflectance_below_the_gap": 0.135, "electronic_polarisability_Å3_per_formula_unit": 15.6, "electronic_permittivity_tensor": [[4.65, 0, 0], [0, 4.65, 0], [0, 0, 4.75]], "born_charges_e": [{"site": "Mg1", "mean": 2.01, "tensor": [[1.93, 0, 0], [0, 1.93, 0], [0, 0, 2.16]]}, {"site": "Mg2", "mean": 1.84}, {"site": "Te", "mean": -1.83, "tensor": [[-1.79, 0, 0], [0, -1.79, 0], [0, 0, -1.93]]}, {"site": "Se", "mean": -2.01, "tensor": [[-1.98, 0, 0], [0, -1.98, 0], [0, 0, -2.07]]}]}, "ground_state": {"method": "r²SCAN+rVV10", "program": "dft", "energy_above_hull_meV_per_atom": 35, "magnetic_order": "none"}, "notes_on_the_results": {"notes": ["The remaining notes are on the crystal's structure and ground state.", "Another structure of this formula, one from Alexandria in space group I-42d, lies 12 meV per atom below the crystal."]}, "run_times": {"this_property": ["HSE06 single point (4 atoms, 48 k-points): 7 s on 16 vCPUs (AMD EPYC).", "HSE06 DFPT permittivity and Born charges with their ground state (4 atoms, 48 k-points, 600-point k-mesh for the field's response in a reduced basis, 864-point k-mesh for the sum of the electric susceptibility, 18-point k-mesh for the exact exchange in that response): 5.7 min on 16 vCPUs (AMD EPYC).", "Together these used 94 vCPU-minutes."]}}